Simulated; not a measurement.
{"formula": "TlNbOBr4", "space_group": "C2", "property": "vacancy", "of": {"defect": "O vacancy", "charge": 0}, "method": {"name": "r²SCAN+rVV10 supercell, relaxed in a fixed cell", "program": "dft", "known_error": "In 25 pure metals the vacancy's energy was 0.3 eV from the measured one on average and up to 1.1 eV off, and O's in twelve oxides 0.8 eV and up to 1.9; no alloy or metallic compound was checked, and of magnetic compounds only two oxides, whose O vacancies were 0.3 and 0.9 eV too high."}, "notes": ["It is in a supercell of 63 atoms that repeats every 11.9 Å.", "In the compound the chemical potential of O is at most its element's, and wherever it is lower, the vacancy costs less by as much.", "Only the neutral defect was calculated, though in a crystal with a gap a charged one may cost less.", "The values leave out spin–orbit coupling.", "The remaining notes are on the crystal's structure and ground state.", "The gap of a halide in r²SCAN+rVV10 is typically 25 to 35% too narrow, by our tests."], "values": {"formation_energy_with_its_atom_put_in_its_element_eV": 4.75, "the_same_with_no_atom_moved_eV": 6.06, "element_as": "O₂ molecules", "change_of_net_moment_muB": 2.0}, "structure": {"cell": {"a": 13.062, "b": 3.97, "c": 7.656, "beta": 107.62}, "sites": [["Tl", "2a", 0, 0, 0], ["Nb", "2b", 0, 0.5547, 0.5], ["O", "2b", 0, 0.9997, 0.5], ["Br", "4c", 0.1421, 0.4896, 0.3358], ["Br", "4c", 0.1467, 0.4902, 0.8084]], "relaxed_in": "r²SCAN+rVV10", "starting_structure": "a calculated one from the Materials Project"}, "ground_state": {"method": "r²SCAN+rVV10", "program": "dft", "energy_above_hull_meV_per_atom": 0, "magnetic_order": "none"}, "notes_on_the_results": {"notes": ["Relaxing moves the nearest atom, Nb, by 0.48 Å outwards. The only distance that shortens by 0.4 Å or more, to under 3.6 Å, is Nb–O, from 2.20 to 1.76 Å.", "The largest moment of a single atom, 0.3 μB, is on 1 Nb at 5.7 Å from the empty site. No start put an electron on a chosen atom, so other placements may be lower. The crystal's gap in r²SCAN+rVV10 is 1.30 eV, and the vacancy leaves 2.0 electrons in levels about 0.1 eV under the conduction band. In so small a cell, the vacancy's energy can lie 0.5 eV from a lone one's.", "A learned potential (PET-OMat) gave DFT its first guess, and found no other low minimum by pushing the atoms around this vacancy. From the undistorted crystal, DFT reached the same energy."]}, "run_times": {"this_property": ["The learned potential PET-OMat, relaxations of a supercell with a vacancy (62 atoms, 1 defect position): 83 s on 16 vCPUs (AMD EPYC).", "r²SCAN+rVV10 relaxation in a fixed cell, 5 runs (6 k-points): from 37 s (62 atoms, 6 steps) to 1.7 min (62 atoms, spin-polarised, 8 steps) on 16 vCPUs (AMD EPYC), summing to 5.6 min.", "r²SCAN+rVV10 single point, 10 runs (62 atoms, spin-polarised): from 32 s (6 k-points) to 82 s (15 k-points) on 16 vCPUs (AMD EPYC), summing to 8.8 min.", "r²SCAN+rVV10 single point, 2 runs (7 atoms): 10 s (54 k-points) and 13 s (135 k-points) on 4 vCPUs (AMD EPYC).", "Together these used 4.2 vCPU-hours.", "Its runs, timed or not, include those on the perfect crystal, but not any shared ones behind its element's energy."]}}